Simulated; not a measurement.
{"formula": "Li3LuP2", "space_group": "P-3m1", "property": "effective masses", "method": {"name": "r²SCAN without spin–orbit coupling or phonons, as the bare bands' conductivity masses, averaged over each edge's carriers at 300 K", "program": "The DFT code and BoltzTraP2 26.3.1", "known_error": "In our tests against HSE06 with spin–orbit coupling, r²SCAN's mean masses were 8% off for the electrons of 12 semiconductors and 13% off for the holes of nine, which were mostly too light."}, "notes": ["A carrier's mass is the harmonic mean over directions.", "The distance to the next band is the least at one k-point, among the states within 0.1 eV of the edge."], "values": {"electron_mass_mₑ": 0.35, "electron_masses_by_direction_mₑ": {"in the ab plane": 0.31, "along c": 0.48}, "electron_density_of_states_mass_mₑ": 0.95, "effective_density_of_conduction_states_at_300_K_per_cm3": 2.3e+19, "conduction_bottom_at": "L", "distance_to_the_next_conduction_band_eV": 2.25, "hole_mass_mₑ": 0.36, "hole_masses_by_direction_mₑ": {"in the ab plane": 1.0, "along c": 0.16}, "hole_density_of_states_mass_mₑ": 0.54, "effective_density_of_valence_states_at_300_K_per_cm3": 9.8e+18, "valence_top_at": "Γ", "distance_to_the_next_valence_band_eV": 0.24}, "structure": {"cell": {"a": 4.055, "c": 6.5}, "sites": [["Li", "1a", 0, 0, 0], ["Li", "2d", "1/3", "2/3", 0.1493], ["Lu", "1b", 0, 0, 0.5], ["P", "2d", "1/3", "2/3", 0.7473]], "relaxed_in": "r²SCAN", "starting_structure": "a calculated one, made by putting other elements into a structure from the Materials Project or the Crystallography Open Database and relaxing it with the learned potential PET-OMat"}, "ground_state": {"method": "r²SCAN", "program": "dft", "energy_above_hull_meV_per_atom": 7, "magnetic_order": "none"}, "notes_on_the_results": {"notes": ["The remaining notes are on the crystal's structure and ground state.", "At its size, the gap in r²SCAN is typically 20 to 40% too narrow, by our tests, and can be under half the real one."]}, "run_times": {"this_property": ["r²SCAN single point with band energies, 5 runs (6 atoms, 288 k-points): from 11 s (bands at 249 k-points) to 16 s (bands at 230 k-points) on 4 vCPUs (Intel Xeon), summing to 67 s.", "BoltzTraP2, band interpolation and Boltzmann transport (6 atoms, 4 bands, 519 irreducible k-points): 11 s on 4 vCPUs (AMD EPYC).", "Together these used 5.2 vCPU-minutes."]}}